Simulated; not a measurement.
{"formula": "Ag3PtF7", "space_group": "Cm", "property": "electronic permittivity and Born charges", "method": {"name": "HSE06 perturbation theory, with the ions held, on the structure from r²SCAN", "program": "dft", "known_error": "In our tests of HSE06 on 19 crystals without moments, the electronic permittivity was typically 2% from the measured one, and at worst 35% too low."}, "notes": ["The indices and the reflectance, at normal incidence, hold well below the gap and above the vibrations, and the polarisability is by Clausius and Mossotti's relation. A single permittivity is a mean over directions, and the single index and the reflectance follow from the mean electronic permittivity. The principal indices are listed lowest first, and the birefringence is their spread.", "Tensors have x along a and y in the plane of a and b, and a Born tensor is that of the atom at its site's listed position, with a row for each direction of the field. An element's sites are numbered in the structure's order.", "The structure's stability wasn't tested in HSE06.", "The values leave out spin–orbit coupling.", "The remaining notes are on the crystal's structure and ground state.", "r²SCAN puts Cu's and Ag's filled d levels too high, so such a compound's gap is typically 1 to 2 eV too narrow, and can close."], "caution": "Some of these results are doubtful; see the notes after them.", "structure": {"cell": {"a": 8.013, "b": 7.73, "c": 5.826, "beta": 118.15}, "sites": [["Ag", "2a", 0, 0, 0], ["Ag", "4b", 0.0078, 0.2309, 0.4014], ["Pt", "2a", 0.5022, 0, 0.9139], ["F", "2a", -0.0004, 0, 0.6179], ["F", "2a", 0.3703, 0, 0.1242], ["F", "2a", 0.6438, 0, 0.7187], ["F", "4b", 0.1605, 0.3144, 0.1427], ["F", "4b", 0.347, 0.1829, 0.6854]], "relaxed_in": "r²SCAN", "starting_structure": "a calculated one from the Alexandria database"}, "values": {"electronic_permittivity": 3.09, "refractive_index": 1.76, "principal_refractive_indices": [1.724, 1.755, 1.79], "birefringence": 0.065, "reflectance_below_the_gap": 0.075, "electronic_polarisability_Å3_per_formula_unit": 15.6, "electronic_permittivity_tensor": [[2.98, 0, -0.03], [0, 3.08, 0], [-0.03, 0, 3.2]], "born_charges_e": [{"site": "Ag1", "mean": 1.45, "tensor": [[1.46, 0, -0.08], [0, 1.46, 0], [-0.21, 0, 1.43]]}, {"site": "Ag2", "mean": 1.33, "tensor": [[1.33, 0.19, -0.02], [0.15, 1.27, -0.27], [-0.03, -0.37, 1.38]]}, {"site": "Pt", "mean": 3.11, "tensor": [[2.67, 0, -0.26], [0, 3.42, 0], [-0.13, 0, 3.23]]}, {"site": "F1", "mean": -1.13, "tensor": [[-0.94, 0, 0.32], [0, -1.08, 0], [0.35, 0, -1.36]]}, {"site": "F2", "mean": -1.02, "tensor": [[-1.37, 0, 0.58], [0, -0.78, 0], [0.53, 0, -0.89]]}, {"site": "F3", "mean": -1.03, "tensor": [[-1.42, 0, 0.46], [0, -0.66, 0], [0.34, 0, -1.02]]}, {"site": "F4", "mean": -1.06, "tensor": [[-0.85, 0.24, -0.25], [0.1, -1.31, 0.63], [-0.21, 0.74, -1.01]]}, {"site": "F5", "mean": -0.96, "tensor": [[-0.68, 0.29, -0.24], [0.17, -1.13, 0.57], [-0.2, 0.61, -1.06]]}]}, "ground_state": {"method": "r²SCAN", "program": "dft", "energy_above_hull_meV_per_atom": 22, "magnetic_order": "none"}, "notes_on_the_results": {"notes": ["Where the gap without exact exchange is narrow or closed, as it is here, HSE06's electronic permittivity can be far off.", "The remaining notes are on the crystal's structure and ground state.", "The crystal's relaxation moved far from the starting structure."]}, "run_times": {"this_property": ["HSE06 single point (11 atoms, 36 k-points): 20 s on 16 vCPUs (AMD EPYC).", "HSE06 DFPT permittivity and Born charges with their ground state (11 atoms, 36 k-points, further k-points of its own for the field's response): 54 s on 16 vCPUs (AMD EPYC).", "Together these used 20 vCPU-minutes."]}}